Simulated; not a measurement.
{"formula": "Ca3Mg2Cu2P4", "space_group": "P-3m1", "property": "elastic stiffness", "method": {"name": "r²SCAN, from the stresses under strains of about 1% with the atoms relaxed, at 0 K", "program": "dft", "known_error": "In our tests of r²SCAN on semiconductors and insulators without moments, the bulk modulus was typically 6% from the measured one (167 crystals), and the shear modulus 4%, mostly too high (57)."}, "notes": ["The constants are the independent ones, in Voigt's notation, with x along a and y in the plane of a and b.", "The first three moduli are a polycrystal's, as Hill's means of Reuss's and Voigt's bounds, and they give the sound speeds and the Debye temperature. The hydrostatic bulk modulus is a single crystal's, in the limit of zero pressure. The minimum conductivity is Cahill's estimate of what vibrations alone would carry in the same solid fully disordered, at high temperature, and isn't the crystal's.", "An elastically stable crystal can still have unstable vibrations."], "structure": {"cell": {"a": 4.104, "c": 14.827}, "sites": [["Ca", "1a", 0, 0, 0], ["Ca", "2c", 0, 0, 0.2617], ["Mg", "2d", "1/3", "2/3", 0.4369], ["Cu", "2d", "1/3", "2/3", 0.8685], ["P", "2d", "1/3", "2/3", 0.1309], ["P", "2d", "1/3", "2/3", 0.6175]], "relaxed_in": "r²SCAN", "starting_structure": "a calculated one, made by putting other elements into a structure from the Materials Project or the Crystallography Open Database and relaxing it with the learned potential PET-OMat"}, "values": {"bulk_modulus_GPa": 70.7, "shear_modulus_GPa": 51.2, "young_modulus_GPa": 124, "poisson_ratio": 0.21, "elastically_stable": true, "elastic_constants_GPa": {"C11": 160, "C12": 45.1, "C13": 32.8, "C33": 109, "C44": 47.5, "C14": 1.1}, "density_g_per_cm3": 3.22, "hydrostatic_bulk_modulus_GPa": 69.2, "bulk_modulus_bounds_GPa": [69.2, 72.2], "shear_modulus_bounds_GPa": [50.8, 51.7], "universal_anisotropy_index": 0.13, "bulk_over_shear_modulus": 1.38, "young_moduli_along_x_y_z_GPa": [142, 142, 98.3], "linear_compressibilities_along_x_y_z_per_TPa": [3.77, 3.77, 6.92], "longitudinal_sound_speed_km_per_s": 6.57, "transverse_sound_speed_km_per_s": 3.99, "mean_sound_speed_km_per_s": 4.41, "debye_temperature_K": 486, "minimum_lattice_thermal_conductivity_W_per_m_K": 1.1}, "ground_state": {"method": "r²SCAN", "program": "dft", "energy_above_hull_meV_per_atom": 16, "magnetic_order": "none"}, "notes_on_the_results": {"notes": ["The remaining notes are on the crystal's structure and ground state.", "At its size, the gap in r²SCAN is typically 20 to 40% too narrow, by our tests, and can be under half the real one."]}, "run_times": {"this_property": ["r²SCAN relaxation in a fixed cell for the elastic constants, 4 runs (11 atoms, 300 k-points): from 19 s (4 steps) to 23 s (3 steps) on 16 vCPUs (AMD EPYC), summing to 86 s."]}}